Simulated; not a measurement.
{"formula": "Fr2Te5", "space_group": "C2/m", "property": "refractive index and optical absorption", "method": {"name": "r²SCAN+rVV10 by independent particles, moved to HSE06's gap, without excitons, local fields, phonons or spin–orbit coupling", "program": "dft", "known_error": "In our tests on 54 crystals with direct gaps over 1.2 eV, it missed the refractive index measured below the gap by 3% on average, while Abbe numbers were about a quarter too high, and absorption near the edge was often only half the measured."}, "notes": ["If p, d or f levels of Te form a band edge, spin–orbit coupling mixes them, which can shrink the spread between polarisations.", "The onsets share the error of HSE06's gap. In our tests on 150 semiconductors to which it gave 1 to 4 eV, HSE06 missed the measured gap by 0.3 eV on average, and was up to about 1 eV too narrow in ionic ones.", "Coordinates of k are in the reciprocal axes of the conventional cell.", "The remaining notes are on the crystal's structure and ground state.", "Nearly all the compounds of Fr from which the hull is built are copies of like elements' compounds, so a missing competing phase is likelier than usual.", "Without spin–orbit coupling, a narrow gap in r²SCAN+rVV10 of a compound of Sb, Te, Hg or Tl can be too wide as well as too narrow."], "caution": "Some of these results are doubtful; see the notes after them.", "values": {"refractive_index_at_long_wavelengths": 3.16, "electronic_permittivity": 10.0, "refractive_index_at_589_nm": 3.84, "refractive_index_at_589_nm_by_polarisation": {"nearly perpendicular to the bc plane": 2.13, "along b": 4.46, "at 3° from c": 4.92}, "birefringence_at_long_wavelengths": 0.305, "birefringence_at_589_nm": 2.797, "abbe_number": null, "onset_of_direct_absorption_at_1_per_μm_eV": 1.3, "onset_above_band_gap_eV": 0.15, "onset_of_direct_absorption_at_10_per_μm_eV": 1.48, "direct_absorption_at_589_nm_per_μm": 24, "efficiency_of_an_ideal_solar_cell_0.5_μm_thick_by_direct_absorption_percent": 27.9}, "structure": {"cell": {"a": 12.401, "b": 9.539, "c": 5.803, "beta": 118.25}, "sites": [["Fr", "4i", 0.3226, 0, 0.6395], ["Te", "2a", 0, 0, 0], ["Te", "8j", 0.0898, 0.2268, 0.7602]], "relaxed_in": "r²SCAN+rVV10", "starting_structure": "a guess, made by putting other elements into another crystal's structure, with its cell estimated from like compounds, by learned potentials and a fit to DFT's volumes"}, "ground_state": {"method": "r²SCAN+rVV10", "program": "dft", "energy_above_hull_meV_per_atom": 0, "magnetic_order": "none"}, "notes_on_the_results": {"notes": ["Every transition is moved up by 0.36 eV, which makes the least direct gap 1.27 eV, as in HSE06. The band gap in HSE06 is 1.14 eV, and without phonons nothing is absorbed between the two.", "The transition across r²SCAN+rVV10's least direct gap, at the zone-boundary point k = (1, 0, −0.5), is allowed: its Kane energy 2|p|²/m is 1.76 eV, as a mean over polarisations.", "Some polarisation reaches 1 per μm at 1.27 eV, and at 1.51 eV all of them do, a spread of 0.24 eV. The first polarisation lies nearly perpendicular to the bc plane and the last at 12° from c, 74° apart.", "Up to 8 eV, the mean ε₂, smoothed by 0.1 eV, has peaks of 16 at 2.5 eV, 8.9 at 4.0 eV and 5.0 at 7.1 eV.", "Light of 589 nm lies above the direct gap, so the index there is the real part of a complex one, which we haven't tested and which can change fast with the wavelength. The mean index doesn't rise from 656 nm to 486, where it is 3.61 and 3.54, so it has no Abbe number.", "The mean indices, the absorption, its onsets and the efficiency are from n and k averaged over the three principal polarisations, whose permittivities are the eigenvalues of the complex tensor. The electronic permittivity is the mean of those eigenvalues in the static limit, and so needn't be the mean index squared. At 589 nm the three polarisations have indices of 2.13, 4.46 and 4.92, and coefficients 4πk/λ of 30, 27 and 14 per μm. The onsets that are given for single polarisations are for linear ones, which needn't be these. Where the polarisations differ much, a real film or powder can be far from their mean, depending on its grains' size and orientation.", "Sunlight (AM1.5G) offers 42.8 mA/cm² above the band gap of 1.14 eV, of which a film 500 nm thick on a mirror, with no reflection at its front, absorbs 35.9 by direct transitions. With only the radiative loss of a perfect absorber with that gap, a film's efficiency would be 27.9%.", "Spin–orbit coupling, which is left out, narrows the least direct gap by 0.10 eV, and may move the onsets by as much."]}, "run_times": {"this_property": ["HSE06 single point with band energies (7 atoms, 45 k-points, bands at 10 k-points): 29 s on 32 vCPUs (Intel Xeon).", "r²SCAN+rVV10 single point with independent-particle optics, 2 runs (7 atoms, 120 k-points): 44 s (1 k-point for the optics, 14 empty bands) and 10 min (51 empty bands, k·p interpolation between the k-points) on 4 vCPUs (AMD EPYC).", "Together these used 58 vCPU-minutes."]}}